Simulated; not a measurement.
{"formula": "Mg5TiZn6", "space_group": "Cmmm", "property": "plasma frequency and Fermi velocity", "method": {"name": "r²SCAN", "program": "The DFT code and BoltzTraP2 26.3.1", "known_error": "In our tests on 28 metals, its plasma frequencies missed the measured ones by 13% in the median and were mostly too high, most of all in the magnets Fe and FeSn, at 1.7 and 2.6 times the measured."}, "notes": ["BoltzTraP2 interpolated the bands from 1197 irreducible k-points. The sums over the Fermi surface are at 300 K, without spin–orbit coupling. The plasma frequency is Drude's, unscreened. All electrons are taken to have one mean free path λ, which isn't calculated. Correlations that make electrons heavier are left out."], "values": {"plasma_frequency_eV": 4.2, "rms_fermi_velocity_1e5_m_per_s": 5.39, "resistivity_times_mean_free_path_1e-16_ohm_m2": 16.9, "lowest_plasma_frequency_eV": 3.86, "highest_plasma_frequency_eV": 4.73, "resistivity_times_mean_free_path_along_best_axis_1e-16_ohm_m2": 14.6, "resistivity_times_mean_free_path_along_worst_axis_1e-16_ohm_m2": 19.2}, "structure": {"cell": {"a": 4.485, "b": 13.635, "c": 6.608}, "sites": [["Mg", "2a", 0, 0, 0], ["Mg", "4i", 0, 0.3285, 0], ["Mg", "4j", 0, 0.336, 0.5], ["Ti", "2d", 0, 0, 0.5], ["Zn", "4l", 0, 0.5, 0.2515], ["Zn", "8n", 0, 0.1621, 0.2603]], "relaxed_in": "r²SCAN", "starting_structure": "a calculated one from the Alexandria database"}, "ground_state": {"method": "r²SCAN", "program": "dft", "energy_above_hull_meV_per_atom": 64, "magnetic_order": "none"}, "notes_on_the_results": {"notes": ["The plasma frequency is 4.73 eV along a, 3.96 along b and 3.86 along c, with a root mean square of 4.20. On their own k-mesh, these sums have 0.39 states per eV and atom at the Fermi level.", "The resistivity times λ is 14.6 × 10⁻¹⁶ Ω m² along a, 17.8 along c and 19.2 along b, with a harmonic mean of 16.9."]}, "run_times": {"this_property": ["r²SCAN single point with band energies, 7 runs (12 atoms, 216 k-points): from 7 s (bands at 83 k-points) to 29 s (bands at 1,197 k-points) on 16 vCPUs (AMD EPYC), summing to 99 s.", "BoltzTraP2, band interpolation and Boltzmann transport, 4 runs (12 atoms, 6 bands): from 5 s (192 irreducible k-points) to 12 s (1,197 irreducible k-points) on 4 vCPUs (AMD EPYC), summing to 30 s.", "Together these used 28 vCPU-minutes."]}}